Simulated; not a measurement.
{"formula": "Gd3NpO4Br4", "space_group": "Amm2", "property": "Mössbauer parameters", "of": {"nucleus": "237Np"}, "method": {"name": "r²SCAN+rVV10", "program": "dft", "known_error": "In our tests its isomer shifts missed 6 measured ones by 6 mm/s on average, of a range of 92."}, "notes": ["The parameters are for atoms at rest. They are calculated with harder PAW data than usual. Velocities are for the γ ray of 59.54 keV. The coupling is eQVzz, for the ground level's tabulated quadrupole moment Q of +3886 mb (Stone, IAEA, INDC(NDS)-0833, 2021).", "The isomer shift is against NpAl₂, from the density at the nucleus by a straight line that is fitted to the measured shifts of 6 sites. So few sites, of which only one is in a metal, make the known error itself unsure. The one of Np(VI) was missed by 16 mm/s when it was left out of the fit. We haven't compared this nucleus's calculated couplings with measured ones.", "Spin–orbit coupling is left out, which can move the gradients at and beside Gd and Np. In our tests it moved some heavy elements' by next to nothing, and Bi's in Bi₂Se₃ by over half.", "The gradients are those of the magnetic state, whose order, uneven filling of the orbitals or slight distortion can give a site a gradient or an asymmetry that the structure's symmetry forbids.", "The remaining notes are on the crystal's structure and ground state.", "A partly filled 5f shell has several states in r²SCAN, and a calculation can end in one that is up to 0.1 eV per atom above the lowest, with another gap and another ranking of the magnetic orders.", "The ground state's moments on neptunium are the spins alone, without the orbital moments that spin–orbit coupling brings. The real moments on neptunium, and their order, may be quite different, or they may vanish.", "r²SCAN puts the filled 5f levels of neptunium too high and the empty ones too low, so the real gap may be much wider than r²SCAN's, as it was by 1.5 to 2 eV in our tests of three dioxides.", "With spin–orbit coupling a gap in r²SCAN+rVV10 is usually too narrow, so it needn't be nearer the real one than the gap without.", "r²SCAN+rVV10 can choose the wrong magnetic order, or give one to a crystal that really has none."], "caution": "The crystal's structure or ground state is in some doubt; see the notes after the results.", "structure": {"cell": {"a": 3.911, "b": 7.833, "c": 15.884}, "sites": [["Gd", "2a", 0, 0, 0], ["Gd", "4e", 0.5, 0.2508, 0.144], ["Np", "2a", 0, 0, 0.4908], ["O", "2b", 0.5, 0, 0.0729], ["O", "2b", 0.5, 0, 0.5708], ["O", "4d", 0, 0.2507, 0.5718], ["Br", "2a", 0, 0, 0.2455], ["Br", "2a", 0, 0, 0.7418], ["Br", "4e", 0.5, 0.2407, 0.8983]], "relaxed_in": "r²SCAN+rVV10", "starting_structure": "a calculated one, made by putting other elements into a structure from the Materials Project or the Crystallography Open Database and relaxing it with the learned potential PET-OMat"}, "values": {"sites": {"Np": {"isomer_shift_mm_per_s": 26, "quadrupole_coupling_mm_per_s": null}}}, "ground_state": {"method": "r²SCAN+rVV10", "program": "dft", "energy_above_hull_meV_per_atom": 0, "magnetic_order": "antiferromagnetic"}, "notes_on_the_results": {"notes": ["At Np the calculation gives a quadrupole coupling eQVzz of +45.63 mm/s, from Vzz = +23.3 along c and η = 0.07, with Vzz in 10²¹ V/m².", "No quadrupole coupling is given as a value, since the f shell may be partly filled, and this calculation can't be relied on for which of its orbitals are filled.", "No hyperfine field is given, since at Np it usually comes mostly from the 5f electrons' orbital moment, which needs spin–orbit coupling.", "The remaining notes are on the crystal's structure and ground state.", "In its magnetic order, a distortion shifts atoms by up to 0.04 Å, which is averaged out in the structure that is given."]}, "run_times": {"this_property": ["r²SCAN+rVV10 single point with electric field gradients (24 atoms, 96 k-points, spin-polarised, 800 eV cutoff): 20 min on 16 vCPUs (Intel Xeon)."]}}